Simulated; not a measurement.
{"formula": "CaZnAs2", "space_group": "P4/nmm", "property": "optical response and colour of a metal", "method": {"name": "r²SCAN", "program": "dft", "known_error": "In our tests on 21 metals, its reflectance near 633 nm missed the measured one by 4 percentage points in the median, but by 19 to 28 in copper, TiN and AuAl₂, and in an earlier test by 38 in VN."}, "notes": ["The spectrum is that of independent particles, without local fields or spin–orbit coupling. The free electrons' damping isn't calculated, but taken as 0.1 eV. The transitions between bands are smeared by 0.1 eV, and their lifetimes, which would smooth peaks and dips, are left out.", "A reflectance is a flat surface's at normal incidence, and the colour is that of its mirror reflection in daylight. They and ε are means over polarisations. The film is free-standing and has that mean ε, and the sunlight is AM1.5G. The sphere is far smaller than the wavelength, and a value for a range is a mean over photon energy. The dip is the lowest clear local minimum from 390 to 750 nm, and its place is only rough.", "The lowest plasmon is taken as the first energy at which ε₁ rises through zero with an ε₂ under 2, or under 5 if that zero is sharp. The strongest peak of energy loss can lie far higher."], "structure": {"origin_choice": 2, "cell": {"a": 3.963, "c": 10.642}, "sites": [["Ca", "2c", 0.25, 0.25, 0.281], ["Zn", "2a", 0.75, 0.25, 0], ["As", "2b", 0.75, 0.25, 0.5], ["As", "2c", 0.25, 0.25, 0.8492]], "relaxed_in": "r²SCAN", "starting_structure": "a calculated one from the Alexandria database"}, "values": {"unscreened_plasma_energy_of_free_electrons_eV": 5.1, "least_unscreened_plasma_energy_over_polarisations_eV": 0.47, "polarisation_of_plasmon_and_onset": "across c", "lowest_plasmon_eV": 2.01, "interband_onset_eV": null, "width_of_clear_window_above_plasmon_eV": 0.0, "reflectance_percent": {"450 nm": 33, "550 nm": 23, "633 nm": 31, "650 nm": 36}, "permittivity_at_633_nm": {"ε1": 4.0, "ε2": 2.4}, "dip_in_reflectance": {"wavelength_nm": 580, "reflectance_percent": 20}, "interband_ε2": {"0.5 eV": 1.8, "0.75 eV": 16, "1 eV": 4.3, "1.25 eV": 2.3, "1.5 eV": 2.0, "2 eV": 2.0, "3 eV": 7.9, "5 eV": 14}, "colour_CIELAB": {"L*": 56, "a*": 8, "b*": -12, "C*": 15}, "sunlight_absorbed_by_an_opaque_piece_percent": 50, "daylight_through_a_10_nm_film_percent": 67, "width_of_hyperbolic_range_eV": 1.48, "absorption_of_a_small_sphere_in_water_um2_per_um3": {"400 to 700 nm": 13, "700 to 1350 nm": 9.3}, "mean_interband_ε2_from_800_to_2500_nm": 5.7}, "ground_state": {"method": "r²SCAN", "program": "dft", "energy_above_hull_meV_per_atom": 61, "magnetic_order": "none"}, "notes_on_the_results": {"notes": ["The free electrons' plasma energy is 5.10 eV (6.2 across c and 0.5 along c). The plasmon is given for light polarised across c, where the crystal conducts best. With the transitions between bands, the lowest plasmon lies at 2.01 eV, where that polarisation's ε₁ rises through zero and ε₂, with the free electrons' part, is 2.7. With such a loss a zero counts only if its width is under a fifth of its energy, and this one's width is 0.36 eV. By axis, the lowest plasmons are: 2.01 eV across c and none under 8 eV (a zero at 0.10 eV is too damped) along c.", "Up to 8 eV, the mean ε₂ of the transitions between bands has local peaks of 16 at 0.8 eV, 17 at 3.9 eV and 15 at 4.8 eV. For light polarised across c, the ε₂ of the transitions between bands is already over 1 at 0.3 eV, the lowest energy that is looked at, so no onset is given. It is over 1 at the plasmon, so no clear window, in which it would stay under 1, opens there.", "At 633 nm, by axis, ε is −0.74 + 2.8i across c and 14 + 1.6i along c. Depending on the polarisation, it reflects 31% across c and 33% along c, a contrast of 3 points by the unrounded values.", "Between 0.5 and 5 eV, a small sphere of it in water absorbs with its most prominent peak at 1.78 eV, where its cross-section for each volume is 41 μm² per μm³ and ε is −3.3 + 3.1i for the polarisation that absorbs most. The sphere's plasmon needs ε₁ near −3.5 and a small ε₂.", "From 0.3 eV, the lowest energy that is looked at, to 1.78 eV the crystal is hyperbolic: ε₁ is negative for one polarisation and positive for another, and in both larger in size than ε₂. The loss matters least at 0.48 eV, where ε is −144 + 36i across c and 10 + 0.31i along c. Its upper end is set by the negative ε₁, and just beyond it ε is −3.1 + 3.1i across c."]}, "run_times": {"this_property": ["r²SCAN single point with independent-particle optics (8 atoms, 384 k-points, 192-point k-mesh for the optics, 112 bands, k·p interpolation between the k-points): 1.9 min on 4 vCPUs (AMD EPYC)."]}}